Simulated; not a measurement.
{"formula": "Zn5SeS4", "space_group": "P3m1", "property": "dielectric response", "method": {"name": "r²SCAN perturbation theory, at 0 K", "program": "dft", "known_error": "In our tests against measurements, in r²SCAN, electronic permittivities of main-group and closed-shell compounds were typically 4% too high (65 crystals), and static ones under 20 were 4% off (85, mostly measured at room temperature)."}, "notes": ["The indices and the reflectance, at normal incidence, hold well below the gap and above the vibrations, and the polarisability is by Clausius and Mossotti's relation. A single permittivity is a mean over directions, and the single index and the reflectance follow from the mean electronic permittivity. The principal indices are listed lowest first, and the birefringence is their spread.", "Tensors have x along a and y in the plane of a and b, and a Born tensor is that of the atom at its site's listed position, with a row for each direction of the field. An element's sites are numbered in the structure's order.", "The listed frequencies are harmonic, at Γ and transverse, with each degenerate set given once. Stability away from Γ wasn't calculated.", "The static permittivity is for a cell that keeps its shape, so it leaves out any part from a piezoelectric strain.", "The remaining notes are on the crystal's structure and ground state.", "The gap in r²SCAN is typically 20 to 30% too narrow, by our tests."], "caution": "Some of these results are doubtful; see the notes after them.", "values": {"static_permittivity": 8.63, "electronic_permittivity": 5.57, "ionic_permittivity": 3.06, "refractive_index": 2.36, "principal_refractive_indices": [2.353, 2.353, 2.373], "birefringence": 0.02, "reflectance_below_the_gap": 0.164, "electronic_polarisability_Å3_per_formula_unit": 29.1, "static_permittivity_tensor": [[8.46, 0, 0], [0, 8.46, 0], [0, 0, 8.96]], "electronic_permittivity_tensor": [[5.54, 0, 0], [0, 5.54, 0], [0, 0, 5.63]], "born_charges_e": [{"site": "Zn1", "mean": 1.98, "tensor": [[1.93, 0, 0], [0, 1.93, 0], [0, 0, 2.07]]}, {"site": "Zn2", "mean": 2.02, "tensor": [[1.97, 0, 0], [0, 1.97, 0], [0, 0, 2.12]]}, {"site": "Zn3", "mean": 2.02, "tensor": [[1.97, 0, 0], [0, 1.97, 0], [0, 0, 2.12]]}, {"site": "Zn4", "mean": 2.01, "tensor": [[1.97, 0, 0], [0, 1.97, 0], [0, 0, 2.1]]}, {"site": "Zn5", "mean": 1.97, "tensor": [[1.93, 0, 0], [0, 1.93, 0], [0, 0, 2.05]]}, {"site": "Zn6", "mean": 2.01, "tensor": [[1.96, 0, 0], [0, 1.96, 0], [0, 0, 2.1]]}, {"site": "Zn7", "mean": 2.02, "tensor": [[1.97, 0, 0], [0, 1.97, 0], [0, 0, 2.12]]}, {"site": "Zn8", "mean": 2.02, "tensor": [[1.97, 0, 0], [0, 1.97, 0], [0, 0, 2.12]]}, {"site": "Zn9", "mean": 1.9, "tensor": [[1.91, 0, 0], [0, 1.91, 0], [0, 0, 1.88]]}, {"site": "Zn10", "mean": 1.89, "tensor": [[1.9, 0, 0], [0, 1.9, 0], [0, 0, 1.87]]}, {"site": "Se1", "mean": -1.84, "tensor": [[-1.84, 0, 0], [0, -1.84, 0], [0, 0, -1.85]]}, {"site": "Se2", "mean": -1.84, "tensor": [[-1.84, 0, 0], [0, -1.84, 0], [0, 0, -1.85]]}, {"site": "S1", "mean": -2.02, "tensor": [[-1.97, 0, 0], [0, -1.97, 0], [0, 0, -2.12]]}, {"site": "S2", "mean": -2.02, "tensor": [[-1.97, 0, 0], [0, -1.97, 0], [0, 0, -2.12]]}, {"site": "S3", "mean": -2.02, "tensor": [[-1.97, 0, 0], [0, -1.97, 0], [0, 0, -2.12]]}, {"site": "S4", "mean": -2.02, "tensor": [[-1.98, 0, 0], [0, -1.98, 0], [0, 0, -2.1]]}, {"site": "S5", "mean": -2.02, "tensor": [[-1.97, 0, 0], [0, -1.97, 0], [0, 0, -2.12]]}, {"site": "S6", "mean": -2.02, "tensor": [[-1.97, 0, 0], [0, -1.97, 0], [0, 0, -2.12]]}, {"site": "S7", "mean": -2.01, "tensor": [[-1.98, 0, 0], [0, -1.98, 0], [0, 0, -2.09]]}, {"site": "S8", "mean": -2.02, "tensor": [[-1.99, 0, 0], [0, -1.99, 0], [0, 0, -2.07]]}], "infrared_active_frequencies_cm-1": [26, 26, 44, 48, 59, 60, 60, 61, 65, 69, 71, 110, 117, 154, 159, 182, 184, 192, 222, 222, 227, 245, 267, 267, 268, 270, 271, 272, 273, 274, 286, 336, 336, 337, 337, 338, 338, 339], "permittivity_that_each_adds": [0.0, 0.0, 0.0, 0.0, 0.0, 0.0, 0.0, 0.0, 0.0, 0.0, 0.0, 0.0, 0.0, 0.0, 0.0, 0.01, 0.01, 0.01, 0.01, 0.3, 0.49, 0.0, 1.2, 0.0, 0.13, 0.0, 0.0, 0.26, 0.02, 0.03, 0.6, 0.0, 0.0, 0.0, 0.0, 0.0, 0.0, 0.0], "other_optical_frequencies_cm-1": [], "highest_polar_longitudinal_frequency_cm-1": 340}, "structure": {"cell": {"a": 3.845, "c": 31.56}, "sites": [["Zn", "1a", 0, 0, 0], ["Zn", "1a", 0, 0, 0.1965], ["Zn", "1a", 0, 0, 0.3933], ["Zn", "1a", 0, 0, 0.59], ["Zn", "1a", 0, 0, 0.7951], ["Zn", "1b", "1/3", "2/3", 0.0982], ["Zn", "1b", "1/3", "2/3", 0.2949], ["Zn", "1b", "1/3", "2/3", 0.4916], ["Zn", "1b", "1/3", "2/3", 0.688], ["Zn", "1b", "1/3", "2/3", 0.8929], ["Se", "1a", 0, 0, 0.7173], ["Se", "1a", 0, 0, 0.9222], ["S", "1a", 0, 0, 0.1224], ["S", "1a", 0, 0, 0.3191], ["S", "1a", 0, 0, 0.5158], ["S", "1b", "1/3", "2/3", 0.024], ["S", "1b", "1/3", "2/3", 0.2208], ["S", "1b", "1/3", "2/3", 0.4175], ["S", "1b", "1/3", "2/3", 0.6142], ["S", "1b", "1/3", "2/3", 0.8191]], "relaxed_in": "r²SCAN", "starting_structure": "a calculated one from the Alexandria database"}, "ground_state": {"method": "r²SCAN", "program": "dft", "energy_above_hull_meV_per_atom": 11, "magnetic_order": "none"}, "notes_on_the_results": {"notes": ["The k-mesh may be coarse for the vibrations. It wasn't refined further, since a small error in their forces would change the static permittivity by under 4%.", "Of the 3.06 that the ions add to the mean permittivity, 1.20 comes from the vibration at 267 cm⁻¹ (kinetic energy 68% S and 32% Zn), 0.60 from that at 286 cm⁻¹ (68% S and 25% Zn) and 0.49 from that at 227 cm⁻¹ (51% Se and 42% Zn). The lowest vibration that adds 0.1 or more is at 222 cm⁻¹ (52% Zn and 48% Se), and adds 0.30. The polar vibrations' mean frequency, weighted by what each adds and taken over inverse squares, is 257 cm⁻¹. That leaves out those under 222 cm⁻¹, which together add only 0.03.", "The lowest optical vibration's kinetic energy is 61% Zn, 22% S and 17% Se, and the highest one's 76% S and 24% Zn.", "The remaining notes are on the crystal's structure and ground state.", "Another structure of this formula, one from the Materials Project in space group I-4m2, lies 5 meV per atom below the crystal."]}, "run_times": {"this_property": ["r²SCAN DFPT Γ-point phonons, permittivity and Born charges with their ground state (20 atoms, 49 k-points, further k-points of its own for the field's response): 94 s on 16 vCPUs (AMD EPYC)."]}}